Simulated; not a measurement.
{"formula": "Ag2C2O5", "space_group": "P1", "property": "relaxed structure and formation energy", "method": {"name": "r²SCAN", "program": "dft", "known_error": "On oxides and halides in our tests, it missed measured formation enthalpies by 0.07 eV per atom and volumes by 1% on average. Its competing phases and elements may have used any of our builds. Put on one zero, their energies agreed within 0.13 meV per atom in nine of ten, but about one magnetic run in fifty ended in another state."}, "notes": ["The hull is built from a list of measured and predicted phases of these elements, in the same method. Most of those were relaxed by a learned potential and then loosely by DFT, which in a few left the potential's cell as it was.", "In our tests the cohesive energies of 22 transition metals missed by 0.4 eV per atom on average, and a compound carries its elements' errors in proportion.", "A label such as Ag1 counts that element's sites, in the structure's order.", "The formation energy is relative to fcc Ag, graphite and O₂ molecules.", "Our list of phases has no other structure of this formula, so none was compared.", "r²SCAN puts Cu's and Ag's filled d levels too high, so such a compound's gap is typically 0.8 to 1.5 eV too narrow, and can close."], "caution": "Some of these results are doubtful; see the notes after them.", "values": {"formation_energy_eV_per_atom": -0.941, "energy_above_hull_meV_per_atom": 80, "cohesive_energy_eV_per_atom": 4.85, "band_gap_eV": 2.24, "gap_is_direct": false, "least_direct_gap_eV": 2.27, "density_g_per_cm3": 4.84, "volume_Å3_per_atom": 12.19, "magnetic_order": "none", "dimensions_of_bonding": 3, "is_polar": true, "nearest_neighbours_Å": {"C–O": 1.23, "Ag–O": 2.34}, "neighbours": {"Ag1": "4 O at 2.34 to 2.46 Å and 1 Ag at 2.94 Å [AgO₄, with angles of 79 to 139°]", "Ag2": "7 O at 2.35 to 2.87 Å and 1 Ag at 2.94 Å [1 more O at 3.25 Å]", "C1": "3 O (2 at 1.25 and 1 at 1.39 Å)", "C2": "3 O (1 at 1.23, 1 at 1.26 and 1 at 1.41 Å, the nearest two 129° apart)", "O1 and O5": "1 C at 1.23 to 1.25 Å and 2 Ag at 2.34 to 2.56 Å", "O2": "2 C at 1.39 and 1.41 Å (125° apart) and 1 Ag at 2.87 Å", "O3 and O4": "1 C at 1.25 to 1.26 Å and 3 Ag at 2.35 to 2.70 Å"}, "shortest_distances_of_other_pairs_Å": {"Ag–C": 3.07}, "lowest_mixture_of_other_formulas": [{"formula": "Ag2CO3", "space_group": "P2_1/m", "share_of_atoms": 0.667, "formation_energy_eV_per_atom": -0.85, "structure_is_from": "the Materials Project"}, {"formula": "CO2", "space_group": "Pa-3", "share_of_atoms": 0.333, "formation_energy_eV_per_atom": -1.365, "structure_is_from": "the Materials Project"}], "energy_above_that_mixture_meV_per_atom": 80}, "structure": {"cell": {"a": 3.791, "b": 5.283, "c": 5.696, "alpha": 75.92, "beta": 96.84, "gamma": 88.52}, "sites": [["Ag", "1a", 0, 0, 0], ["Ag", "1a", 0.2675, 0.2363, 0.3981], ["C", "1a", 0.3865, 0.5091, 0.8612], ["C", "1a", 0.6874, 0.7071, 0.5007], ["O", "1a", 0.217, 0.5777, 1.0126], ["O", "1a", 0.4921, 0.7223, 0.6932], ["O", "1a", 0.453, 0.2805, 0.8475], ["O", "1a", 0.7106, 0.9319, 0.3659], ["O", "1a", 0.8074, 0.4953, 0.4831]], "relaxed_in": "r²SCAN", "before_relaxation": {"source": "a calculated one from the Alexandria database", "space_group": "P1", "cell": {"a": 3.91, "b": 5.474, "c": 6.674, "alpha": 69.62, "beta": 83.95, "gamma": 78.82}, "sites": [["Ag", "1a", 0, 0, 0], ["Ag", "1a", 0.1821, 0.2304, 0.3191], ["C", "1a", 0.3338, 0.4973, 0.8338], ["C", "1a", 0.6457, 0.674, 0.4844], ["O", "1a", 0.1466, 0.5771, 0.9733], ["O", "1a", 0.4186, 0.7072, 0.6554], ["O", "1a", 0.431, 0.2611, 0.8416], ["O", "1a", 0.6106, 0.884, 0.3205], ["O", "1a", 0.8527, 0.4637, 0.5093]]}}, "notes_on_the_results": {"notes": ["DFT reaches this structure both by itself and after a learned potential has taken the relaxation's first steps. No distortion of lower symmetry was looked for, except any that an order of spins or orbitals brings, so the crystal may be unstable against one.", "The crystal's relaxation moved far from the starting structure.", "Through its 4 O, Ag1 shares corners with 7 Ag (Ag–O–Ag 70 to 120°) and 4 C. Through its 7 O, Ag2 shares edges with 2 Ag and 1 C, and corners with 5 Ag and 6 C. Through its 3 O, C1 shares corners with 6 Ag and 1 C (C–O–C 125°). Through its 3 O, C2 shares an edge with 1 Ag, and corners with 4 Ag and 1 C (C–O–C 125°).", "No moments survive from a start with parallel spins.", "The band gap is indirect, from the zone-boundary point k = (0, 0, 0.5) to Γ. The least direct gap lies at Γ. Here k is in the reciprocal axes of the conventional cell."]}, "run_times": {"relaxation_and_ground_state": ["The learned potential PET-MAD, first guess at the structure, which DFT may not use (9 atoms): 24 s on 4 vCPUs (AMD EPYC).", "r²SCAN single point, 2 runs (9 atoms, spin-polarised): 13 s (90 k-points) and 15 s (72 k-points) on 4 vCPUs (AMD EPYC).", "r²SCAN single point (9 atoms, 350 k-points): 9 s on 16 vCPUs (AMD EPYC).", "r²SCAN relaxation (9 atoms, 90 k-points, 11 steps): 10 s on 16 vCPUs (AMD EPYC).", "r²SCAN relaxation, 2 runs (9 atoms): 7 s (54 k-points, 2 steps) and 25 s (60 k-points, 12 steps) on 4 vCPUs (AMD EPYC).", "r²SCAN single point with band energies (9 atoms, 90 k-points, bands at 287 k-points): 10 s on 16 vCPUs (AMD EPYC).", "r²SCAN single point with band energies (9 atoms, 90 k-points, bands at 15 k-points): 10 s on 4 vCPUs (AMD EPYC).", "Together these used 14 vCPU-minutes."]}}